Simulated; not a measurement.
{"material": "amorphous SiO₂/largely crystalline HfO₂ with an oxide layer of 75% Ta and 25% Al", "family": "dipole layers between amorphous silica and largely crystalline hafnia", "design": {"dopant": "Al", "codopant": "Ta", "share": 75}, "added_cations_1e14_per_cm2": {"Al": 1.81, "Ta": 5.44}, "method": "Learned potentials made this structure. NEP89 quenched the two films, and PET-MAD relaxed them, and then, with every mass set to 25 u, melted the middle of the stack at 5000 K, held it at 3200 K for 4.5 ps, cooled it to 1400 K in 9 ps and then to 100 K, and relaxed it. r²SCAN at 500 eV (PAW, Γ point, dipole correction) then relaxed it for up to 12 steps, towards 0.12 eV/Å. Atoms tagged 0 stayed where the potentials put them, and those tagged 2 moved as one body. The undoped stacks' and crystalline oxides' values were calculated beforehand in the DFT code, with the same PAW files. A threshold shift is the vacuum step of a blank, which is the same stack with a layer of HfO₂, less this stack's.", "check_against_measurements": "This method missed its check: for six elements, differences between mean shifts were 0.32 V off, where 0.25 was allowed and predicting no change gives 0.44. That supports a large change's direction, and not its size. The other quantities are unchecked. Measured with Al alone, in other stacks: +40 mV for each 10¹⁴/cm² (Suarez-Segovia et al., IEEE Electron Device Letters), and +0.12 V for 0.56 nm of its oxide (Zheng et al., IEEE Transactions on Electron Devices, 2022).", "limits": "There is no silicon channel, gate metal or fixed charge, and the layer was put at the interface by hand. The potentials have no explicit long-range electrostatics. PET-MAD's energies favour large dipoles more than r²SCAN's do, so it probably exaggerates differences between layers. The slab's free faces can set its gap. The melt's height is fixed by an assumed volume for each oxide, which the added thickness mostly repeats.", "note": "This is one small glass. Its step scatters from glass to glass by 0.6 to 1.2 V, depending on the layer, so only the mean of many is a prediction. A state's shares are as the DFT code divides it among the atoms, and another division would give other shares.", "zero_of_the_shifts": "The blank only adds HfO₂ to HfO₂, which should shift nothing, yet its vacuum step lies 0.26 ± 0.05 V from that of the stack with no layer, for an unknown cause. So the zero of these shifts is unsure by about that much, and those from the blank were mostly more negative than the measured ones.", "threshold_shift_of_all_cells_V": {"mean": 0.017, "standard_error": 0.079, "cells": 126, "mean_from_the_stack_with_no_layer": 0.278}, "r2SCAN": {"vacuum_step_hafnia_less_silica_eV": -2.009, "slab_gap_eV": 3.87, "highest_filled_state_shares": {"O": 0.95, "Si": 0.0, "Hf": 0.02, "Ta": 0.02, "Al": 0.0}, "lowest_empty_state_shares": {"O": 0.34, "Si": 0.0, "Hf": 0.07, "Ta": 0.59, "Al": 0.0}, "threshold_shift_V": 1.058, "largest_force_left_eV_per_angstrom": 0.119, "dopants": {"Al": {"effective_coordination_number": 4.3, "oxygen_bond_angstrom": 1.82, "share_of_its_oxygens_on_Si": 0.0, "share_of_its_oxygens_on_Hf": 1.0}, "Ta": {"effective_coordination_number": 4.96, "oxygen_bond_angstrom": 1.949, "share_of_its_oxygens_on_Si": 0.23, "share_of_its_oxygens_on_Hf": 0.58}}, "Si_O_Si_bridges": 44, "oxygens_on_one_Si": 8, "O_O_bonds": 0}, "structure_from_the_learned_potentials": {"cell_angstrom": [10.5, 10.5, 29.0], "elements": "O O O O Si O O Si O O O Si O O Si O O Si O O O O O O O O O O Si O Si O Si O O Si O Si O O O O Si O Si O O Si O O Si Si Si O O Si O O O O O Si Si O Si Si O Si Si Si O O O O O O O O O O Hf Hf Hf Hf Hf O Hf O O Hf Hf O O O O O O O O Hf O O O Hf Hf O Hf O O Hf Hf O Hf O O Hf O O O O O O Hf O O Hf Hf Hf O O Hf Hf Hf O Hf O O O O O O O O O O O O Ta O O O Ta O O Ta Al O Ta Al Ta O O Ta O O O O O O O", "tags": "01000010101100001000110010110110011101110110101010101000111111100011011021212121222121112212122222112212122111122221211112211211211122221111122111111111111111111111111111", "positions_angstrom": [[1.927, 1.31, 7.435], [6.627, 8.552, 11.937], [3.949, 4.829, 5.664], [0.362, 1.265, 5.314], [1.901, 1.433, 5.802], [4.692, 8.739, 5.18], [8.593, 10.373, 16.109], [2.369, 4.428, 5.794], [0.42, 1.09, 13.029], [0.579, 6.617, 7.238], [7.642, 6.194, 12.124], [6.931, 7.365, 13.048], [9.398, 4.539, 7.015], [5.057, 4.369, 7.864], [8.849, 8.543, 5.859], [2.846, 0.21, 5.288], [0.661, 9.271, 11.881], [0.757, 1.27, 8.551], [10.086, 7.746, 5.138], [2.122, 8.178, 5.659], [8.469, 10.2, 12.56], [8.779, 4.242, 10.643], [7.41, 8.107, 5.226], [7.438, 3.297, 8.24], [5.313, 2.534, 9.91], [5.612, 6.641, 6.473], [4.941, 8.312, 9.678], [2.505, 8.62, 10.166], [5.364, 5.053, 6.434], [0.352, 3.568, 11.837], [3.334, 3.059, 13.555], [6.166, 9.104, 7.298], [8.04, 3.655, 6.763], [2.674, 2.348, 12.213], [0.276, 5.079, 9.369], [8.956, 8.07, 9.068], [9.86, 1.13, 7.747], [0.909, 10.032, 13.28], [4.086, 1.927, 14.398], [0.392, 2.576, 9.47], [2.357, 2.89, 5.24], [8.219, 9.264, 9.91], [7.788, 5.539, 10.63], [6.804, 4.389, 5.952], [1.137, 2.493, 12.729], [1.598, 4.3, 7.249], [4.248, 10.47, 11.099], [5.981, 8.136, 5.99], [6.727, 0.61, 10.964], [1.528, 5.65, 5.039], [5.32, 0.918, 10.23], [9.491, 1.085, 6.16], [6.037, 3.729, 9.034], [8.904, 10.156, 5.708], [3.611, 9.394, 7.486], [0.962, 7.053, 5.72], [1.672, 3.28, 14.156], [10.499, 8.172, 9.544], [8.311, 6.661, 9.56], [0.991, 0.114, 9.616], [6.388, 4.923, 10.085], [7.536, 9.754, 11.297], [3.936, 8.834, 10.898], [8.875, 8.168, 7.434], [4.966, 9.235, 8.377], [0.256, 5.11, 7.753], [3.965, 7.89, 12.166], [10.314, 3.831, 10.32], [3.306, 9.262, 5.886], [1.014, 9.159, 10.307], [5.237, 0.288, 8.771], [8.444, 2.309, 5.94], [2.646, 6.651, 23.899], [2.629, 0.216, 20.102], [2.642, 1.402, 23.902], [1.733, 8.178, 16.823], [6.144, 9.092, 23.958], [0.882, 5.458, 18.483], [4.391, 1.442, 21.948], [0.825, 3.02, 18.136], [9.645, 5.28, 22.427], [4.395, 2.695, 23.532], [0.896, 7.944, 23.529], [2.726, 4.184, 18.603], [7.893, 7.944, 23.529], [5.957, 10.399, 14.463], [0.794, 6.911, 19.831], [9.579, 5.612, 20.368], [7.894, 1.444, 21.947], [0.895, 2.694, 23.53], [9.624, 4.182, 18.831], [2.645, 9.092, 23.961], [6.146, 5.604, 20.236], [0.896, 4.166, 22.141], [0.89, 1.443, 21.946], [2.645, 3.843, 23.959], [9.643, 6.648, 23.9], [7.892, 6.694, 21.945], [2.59, 3.832, 16.623], [0.817, 1.457, 19.674], [6.143, 6.651, 23.899], [9.645, 3.84, 23.953], [0.793, 10.348, 18.26], [2.647, 0.03, 22.433], [9.37, 9.632, 17.921], [6.144, 1.402, 23.902], [6.144, 5.28, 22.428], [5.711, 6.743, 13.907], [9.449, 7.734, 16.569], [7.783, 6.949, 19.939], [4.335, 1.468, 19.813], [7.894, 9.417, 22.142], [6.144, 0.031, 22.432], [9.645, 9.088, 23.953], [6.145, 3.842, 23.956], [8.041, 1.4, 19.823], [4.392, 6.692, 21.942], [6.16, 0.865, 20.406], [8.059, 5.775, 18.299], [2.45, 8.008, 19.627], [4.811, 3.14, 18.651], [4.394, 4.165, 22.142], [4.394, 7.942, 23.529], [9.324, 3.91, 16.781], [3.612, 6.015, 15.516], [7.895, 2.695, 23.53], [3.686, 6.474, 13.588], [4.979, 7.024, 16.33], [4.394, 9.415, 22.143], [2.784, 5.517, 20.258], [2.751, 9.524, 18.165], [4.394, 6.838, 19.748], [9.646, 0.03, 22.43], [0.898, 9.416, 22.143], [2.645, 5.28, 22.429], [7.894, 4.167, 22.14], [4.297, 8.611, 15.228], [9.583, 8.008, 19.33], [2.583, 2.682, 19.897], [7.583, 10.074, 18.758], [9.672, 0.203, 20.305], [9.645, 1.398, 23.902], [0.894, 6.691, 21.945], [0.146, 9.241, 14.491], [8.019, 1.635, 14.48], [7.571, 3.402, 19.169], [4.54, 5.555, 18.122], [0.822, 3.776, 16.065], [6.108, 8.135, 19.922], [9.784, 2.749, 20.199], [10.46, 2.113, 15.585], [6.316, 4.237, 17.962], [1.804, 7.215, 13.972], [3.868, 4.514, 13.195], [3.94, 10.433, 14.837], [7.924, 6.822, 16.795], [6.807, 8.123, 17.228], [8.652, 2.063, 16.195], [6.004, 9.213, 18.461], [0.712, 7.549, 15.441], [3.109, 0.179, 16.451], [0.463, 5.579, 15.572], [7.766, 10.167, 14.347], [2.503, 10.149, 13.655], [4.381, 8.111, 18.017], [4.675, 10.47, 18.507], [6.569, 5.644, 16.42], [6.873, 2.951, 16.733], [9.093, 1.388, 17.984], [7.809, 8.149, 14.214]]}, "structure_after_r2SCAN": {"cell_angstrom": [10.5, 10.5, 29.0], "elements": "O O O O Si O O Si O O O Si O O Si O O Si O O O O O O O O O O Si O Si O Si O O Si O Si O O O O Si O Si O O Si O O Si Si Si O O Si O O O O O Si Si O Si Si O Si Si Si O O O O O O O O O O Hf Hf Hf Hf Hf O Hf O O Hf Hf O O O O O O O O Hf O O O Hf Hf O Hf O O Hf Hf O Hf O O Hf O O O O O O Hf O O Hf Hf Hf O O Hf Hf Hf O Hf O O O O O O O O O O O O Ta O O O Ta O O Ta Al O Ta Al Ta O O Ta O O O O O O O", "tags": "01000010101100001000110010110110011101110110101010101000111111100011011021212121222121112212122222112212122111122221211112211211211122221111122111111111111111111111111111", "positions_angstrom": [[1.927, 1.31, 7.435], [6.803, 8.632, 11.928], [3.949, 4.829, 5.664], [0.362, 1.265, 5.314], [1.901, 1.433, 5.802], [4.692, 8.739, 5.18], [8.991, 10.552, 15.921], [2.369, 4.428, 5.794], [0.743, 1.189, 12.842], [0.579, 6.617, 7.238], [7.749, 6.222, 12.097], [7.151, 7.45, 13.006], [9.398, 4.539, 7.015], [5.057, 4.369, 7.864], [8.849, 8.543, 5.859], [2.846, 0.21, 5.288], [0.851, 9.304, 11.862], [0.757, 1.27, 8.551], [10.086, 7.746, 5.138], [2.122, 8.178, 5.659], [8.72, 10.24, 12.363], [8.829, 4.228, 10.662], [7.41, 8.107, 5.226], [7.438, 3.297, 8.24], [5.35, 2.564, 9.909], [5.612, 6.641, 6.473], [5.021, 8.33, 9.68], [2.593, 8.616, 10.132], [5.364, 5.053, 6.434], [0.521, 3.69, 11.797], [3.686, 3.174, 13.21], [6.166, 9.104, 7.298], [8.04, 3.655, 6.763], [2.927, 2.502, 11.899], [0.307, 5.087, 9.362], [9.008, 8.06, 9.048], [9.86, 1.13, 7.747], [1.228, 10.148, 13.176], [4.524, 2.071, 13.99], [0.403, 2.555, 9.504], [2.357, 2.89, 5.24], [8.252, 9.288, 9.802], [7.851, 5.537, 10.612], [6.804, 4.389, 5.952], [1.43, 2.599, 12.538], [1.598, 4.3, 7.249], [4.31, 10.521, 11.075], [5.981, 8.136, 5.99], [6.798, 0.645, 10.911], [1.528, 5.65, 5.039], [5.377, 0.952, 10.194], [9.491, 1.085, 6.16], [6.055, 3.756, 9.028], [8.904, 10.156, 5.708], [3.611, 9.394, 7.486], [0.962, 7.053, 5.72], [2.084, 3.385, 13.912], [10.541, 8.158, 9.575], [8.375, 6.646, 9.538], [1.026, 0.092, 9.577], [6.434, 4.947, 10.08], [7.659, 9.817, 11.202], [4.012, 8.896, 10.864], [8.875, 8.168, 7.434], [4.966, 9.235, 8.377], [0.256, 5.11, 7.753], [4.165, 8.002, 12.141], [10.365, 3.848, 10.317], [3.306, 9.262, 5.886], [1.095, 9.15, 10.278], [5.248, 0.299, 8.751], [8.444, 2.309, 5.94], [3.213, 6.928, 23.576], [3.201, 0.472, 19.803], [3.209, 1.678, 23.579], [2.152, 8.387, 16.687], [6.711, 9.368, 23.635], [1.454, 5.669, 18.201], [4.958, 1.718, 21.625], [1.326, 3.238, 17.83], [10.212, 5.556, 22.105], [4.962, 2.971, 23.209], [1.462, 8.22, 23.207], [3.295, 4.428, 18.267], [8.46, 8.22, 23.207], [6.354, 10.566, 14.315], [1.366, 7.15, 19.508], [10.116, 5.87, 20.04], [8.46, 1.72, 21.624], [1.462, 2.97, 23.208], [10.153, 4.425, 18.526], [3.212, 9.368, 23.639], [6.713, 5.845, 19.92], [1.463, 4.442, 21.819], [1.457, 1.719, 21.623], [3.212, 4.119, 23.637], [10.21, 6.924, 23.577], [8.459, 6.97, 21.622], [3.113, 3.969, 16.316], [1.371, 1.726, 19.374], [6.71, 6.927, 23.577], [10.212, 4.116, 23.63], [1.348, 10.619, 18.002], [3.214, 0.306, 22.11], [9.943, 9.876, 17.688], [6.711, 1.678, 23.579], [6.711, 5.557, 22.106], [5.892, 6.911, 13.875], [9.917, 7.896, 16.327], [8.332, 7.194, 19.604], [4.897, 1.711, 19.483], [8.461, 9.693, 21.819], [6.711, 0.307, 22.109], [10.212, 9.364, 23.63], [6.712, 4.118, 23.634], [8.585, 1.641, 19.514], [4.959, 6.968, 21.62], [6.712, 1.119, 20.087], [8.563, 6.01, 17.949], [3.002, 8.269, 19.402], [5.367, 3.383, 18.352], [4.961, 4.441, 21.82], [4.961, 8.219, 23.207], [9.807, 4.05, 16.503], [3.825, 6.335, 15.395], [8.462, 2.971, 23.208], [3.869, 6.546, 13.439], [5.393, 7.204, 16.062], [4.961, 9.691, 21.82], [3.339, 5.761, 19.947], [3.285, 9.77, 17.903], [4.936, 7.083, 19.456], [10.213, 0.306, 22.107], [1.465, 9.693, 21.82], [3.212, 5.556, 22.107], [8.461, 4.443, 21.818], [4.669, 8.899, 15.151], [10.152, 8.249, 19.039], [3.138, 2.928, 19.551], [8.134, 10.253, 18.497], [10.224, 0.452, 19.993], [10.212, 1.674, 23.58], [1.46, 6.967, 21.622], [0.506, 9.42, 14.438], [8.466, 1.723, 14.214], [8.13, 3.636, 18.854], [5.07, 5.778, 17.821], [1.312, 3.889, 15.82], [6.65, 8.37, 19.622], [10.328, 3.005, 19.899], [10.916, 2.237, 15.324], [6.866, 4.469, 17.642], [2.018, 7.344, 13.699], [4.19, 4.65, 12.917], [4.301, 10.655, 14.631], [8.353, 7.061, 16.407], [7.24, 8.32, 16.911], [9.114, 2.205, 15.919], [6.539, 9.432, 18.155], [1.141, 7.687, 15.311], [3.516, 0.545, 16.234], [0.945, 5.706, 15.412], [8.139, 10.284, 14.186], [2.821, 10.29, 13.512], [4.872, 8.328, 17.77], [5.235, 10.702, 18.184], [7.037, 5.823, 16.107], [7.368, 3.123, 16.453], [9.639, 1.58, 17.709], [8.11, 8.164, 14.151]]}, "run_times": ["melt and quench of 2 cells with the learned potential PET-MAD, 64 runs (170 atoms): 2,696 to 5,265 s each on 4 vCPUs (AMD EPYC, Intel Xeon).", "r²SCAN relaxation, 128 runs (170 atoms): 122 to 1,030 s each on 16 vCPUs (AMD EPYC, Intel Xeon).", "HSE06 single point, 4 runs (170 atoms): 577 to 1,175 s each on 16 vCPUs (Intel Xeon)."]}